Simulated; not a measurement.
{"formula": "ZrTiCSe", "space_group": "P6_3mc", "property": "orbital make-up of the electronic states", "method": {"name": "r²SCAN, with Löwdin's projections of the states", "program": "our DFT code", "known_error": "In our tests on 61 crystals, our DFT code and VASP agreed within 0.05 eV on a centre and 1 point on a share nine times in ten, but another choice of orbitals often changes a share by 10 to 60% of itself, and typically moves a centre by 0.1 eV, or by 0.3 for an early metal's d and 0.7 for a metal's p."}, "notes": ["Our DFT code projects the states on free atoms' orbitals, made orthogonal by Löwdin's method, and our own script averages over energy, so counts and shares are approximate.", "A shell's centre is the mean energy of the middle 80% of its filled states, over all its element's atoms, and its marks are the means around their 10% and 90% points. Its count includes its share of the bonds, so a formally empty shell has one too.", "Energies are from the Fermi level, and states are counted down to −17 eV. A shell may have gaps between its marks, so its centre is a mean and needn't be a level. Weight in a distant band can pull a mark far out, and the centre too.", "Densities of states are of both spins, and are converged to about 5%, except beside narrow peaks and in dips. Those at the Fermi level are averaged over about 0.1 eV, so beside a steep edge they take in its tail.", "The rest of the states lies in shells that aren't named, such as most elements' outer s, or in no orbital, as between the atoms. Most metals' empty p shells aren't projected on, so their neighbours' counts and shares take in part of that weight.", "These states are calculated without spin–orbit coupling, which would split Se 4p."], "values": {"filled_shells": {"Zr 4d": {"electrons_per_atom": 3.0, "centre_eV": -3.48, "lower_mark_eV": null, "upper_mark_eV": -0.7}, "Ti 3d": {"electrons_per_atom": 2.8, "centre_eV": -2.87, "lower_mark_eV": -7.3, "upper_mark_eV": -0.6}, "C 2p": {"electrons_per_atom": 3.4, "centre_eV": -3.48, "lower_mark_eV": -5.0, "upper_mark_eV": -2.6}, "Se 4p": {"electrons_per_atom": 4.6, "centre_eV": -4.63, "lower_mark_eV": -6.4, "upper_mark_eV": -2.4}}, "states_at_the_fermi_level_per_eV_per_atom": 0.23, "mean_states_per_eV_per_atom_in_ranges_from_the_fermi_level": {"−1.5 to 0 eV": 0.31, "−0.3 to 0 eV": 0.2, "0 to 0.3 eV": 0.3, "0 to 1.5 eV": 0.51}, "shares_at_the_fermi_level_percent": {"Ti 3d": 57, "Zr 4d": 34, "Se 4p": 3, "C 2p": 3, "the rest": 3}, "states_at_the_fermi_level_per_eV_per_atom_of_its_element": {"Zr 4d": 0.31, "Ti 3d": 0.53, "C 2p": 0.026, "Se 4p": 0.027}}, "structure": {"cell": {"a": 3.381, "c": 12.1}, "sites": [["Zr", "2b", "1/3", "2/3", 0], ["Ti", "2b", "1/3", "2/3", 0.311], ["C", "2a", 0, 0, 0.3972], ["Se", "2b", "1/3", "2/3", 0.6632]], "relaxed_in": "r²SCAN", "starting_structure": "a calculated one from the Open Quantum Materials Database"}, "ground_state": {"method": "r²SCAN", "program": "our DFT code", "energy_above_hull_meV_per_atom": 28, "magnetic_order": "none"}, "notes_on_the_results": {"notes": ["Part of Zr 4d lies far down, among the s bands, which pull its lower mark down to −9.2 eV, so that isn't given as a value.", "Within 1.5 eV of the Fermi level the density of states, per eV and atom and averaged over about 0.1 eV, is highest (1.00) at the upper end of that range. Within 1.5 eV of the Fermi level it is lowest (0.19) at −0.20 eV."]}, "run_times": {"this_property": ["Our DFT code, r²SCAN single point with density of states (8 atoms, 432 k-points, 2,904-point k-mesh for the density of states): 61 s on 4 vCPUs (AMD EPYC)."]}}